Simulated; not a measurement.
{"formula": "Ti4Ni3", "space_group": "R-3", "property": "orbital make-up of the electronic states", "method": {"name": "r²SCAN, with Löwdin's projections of the states", "program": "our DFT code", "known_error": "In our tests on 61 crystals, our DFT code and VASP agreed within 0.05 eV on a centre and 1 point on a share nine times in ten, but another choice of orbitals often changes a share by 10 to 60% of itself, and typically moves a centre by 0.1 eV, or by 0.3 for an early metal's d and 0.7 for a metal's p."}, "notes": ["Our DFT code projects the states on free atoms' orbitals, made orthogonal by Löwdin's method, and our own script averages over energy, so counts and shares are approximate.", "A shell's centre is the mean energy of the middle 80% of its filled states, over all its element's atoms, and its marks are the means around their 10% and 90% points. Its count includes its share of the bonds, so a formally empty shell has one too.", "Energies are from the Fermi level, and states are counted down to −12 eV, or −17 for Ti 3d. A shell may have gaps between its marks, so its centre is a mean and needn't be a level. Weight in a distant band can pull a mark far out, and the centre too.", "Densities of states are of both spins, and are converged to about 5%, except beside narrow peaks and in dips. Those at the Fermi level are averaged over about 0.1 eV, so beside a steep edge they take in its tail.", "The rest of the states lies in shells that aren't named, such as most elements' outer s, or in no orbital, as between the atoms. Most metals' empty p shells aren't projected on, so their neighbours' counts and shares take in part of that weight.", "The remaining notes are on the crystal's structure and ground state.", "r²SCAN can give a metal moments that are too large, or that the real one lacks, and can choose the wrong order."], "structure": {"cell": {"a": 11.403, "c": 5.152}, "sites": [["Ti", "3a", 0, 0, 0], ["Ti", "3b", 0, 0, 0.5], ["Ti", "18f", 0.0457, 0.2345, 0.2129], ["Ni", "18f", 0.0483, 0.2531, 0.7224]], "relaxed_in": "r²SCAN", "starting_structure": "a calculated one from the Alexandria database"}, "values": {"filled_shells": {"Ti 3d": {"electrons_per_atom": 3.0, "centre_eV": -1.85, "lower_mark_eV": -3.8, "upper_mark_eV": -0.3}, "Ni 3d": {"electrons_per_atom": 8.8, "centre_eV": -2.45, "lower_mark_eV": -3.5, "upper_mark_eV": -1.3}}, "states_at_the_fermi_level_per_eV_per_atom": 0.79, "mean_states_per_eV_per_atom_in_ranges_from_the_fermi_level": {"−1.5 to 0 eV": 0.91, "−0.3 to 0 eV": 0.99, "0 to 0.3 eV": 0.82, "0 to 1.5 eV": 1.13}, "shares_at_the_fermi_level_percent": {"Ti 3d": 59, "Ni 3d": 22, "the rest": 19}, "states_at_the_fermi_level_per_eV_per_atom_of_its_element": {"Ti 3d": 0.82, "Ni 3d": 0.4}}, "ground_state": {"method": "r²SCAN", "program": "our DFT code", "energy_above_hull_meV_per_atom": 82, "magnetic_order": "antiferromagnetic"}, "notes_on_the_results": {"notes": ["Within 1.5 eV of the Fermi level the density of states, per eV and atom and averaged over about 0.1 eV, is highest (1.59) at +0.55 eV. Within 1.5 eV of the Fermi level it is lowest (0.55) at −1.05 eV."]}, "run_times": {"this_property": ["Our DFT code, r²SCAN single point with density of states (28 atoms, 126 k-points, 780-point k-mesh for the density of states, spin-polarised): 19 min on 16 vCPUs (Intel Xeon)."]}}